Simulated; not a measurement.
{"formula": "Pb2GeF8", "space_group": "C2/m", "property": "electric field gradients and quadrupole couplings", "method": {"name": "r²SCAN", "program": "dft", "known_error": "In our tests on 74 crystals, 83 quadrupole couplings of various elements lay typically 10% from the measured ones, and within 25% four times in five, though small ones can be far off."}, "notes": ["The gradients are for atoms at rest. Vzz is the tensor's principal value of largest size. A coupling is the size of eQVzz/h, for the isotope's tabulated quadrupole moment Q (Stone, IAEA, INDC(NDS)-0833, 2021). A site's number counts its element's sites in the structure's order.", "Spin–orbit coupling is left out, which can move the gradients at and beside Pb. In our tests it moved some heavy elements' by next to nothing, and Bi's in Bi₂Se₃ by over half.", "We haven't compared a gradient at Pb with measurement, so the known error doesn't cover it.", "The remaining notes are on the crystal's structure and ground state.", "Without spin–orbit coupling, the gap in r²SCAN of a halide of Tl or Pb is typically about 10% too narrow.", "With spin–orbit coupling a gap in r²SCAN is usually too narrow, so it needn't be nearer the real one than the gap without."], "caution": "Some of these results are doubtful; see the notes after them.", "values": {"sites": {"Pb": {"Vzz_1e21_V_per_m2": 18.2, "asymmetry": 0.8}, "Ge": {"Vzz_1e21_V_per_m2": -5.9, "asymmetry": 0.07, "Vzz_axis": "towards a neighbouring F", "isotope": "73Ge", "quadrupole_coupling_size_MHz": 28.0, "highest_NQR_line_MHz": 4.66}, "F1": {"Vzz_1e21_V_per_m2": 15.9, "asymmetry": 0.04}, "F2": {"Vzz_1e21_V_per_m2": -4.68, "asymmetry": 0.38}, "F3": {"Vzz_1e21_V_per_m2": 14.1, "asymmetry": 0.24}}}, "structure": {"cell": {"a": 10.202, "b": 7.461, "c": 4.755, "beta": 108.64}, "sites": [["Pb", "4i", 0.3409, 0, 0.6582], ["Ge", "2a", 0, 0, 0], ["F", "4i", 0.1116, 0, 0.7818], ["F", "4i", 0.4164, 0, 0.1902], ["F", "8j", 0.109, 0.1717, 0.2361]], "relaxed_in": "r²SCAN", "starting_structure": "a calculated one from the Alexandria database"}, "ground_state": {"method": "r²SCAN", "program": "dft", "energy_above_hull_meV_per_atom": 8, "magnetic_order": "none"}, "notes_on_the_results": {"notes": ["By Löwdin's projections, Ge's p orbital along the axis of Vzz holds 0.46 electrons, and the two across it 0.46 each on average. These counts move charge from anions to cations, so they compare only between sites with like neighbours, and to about 0.03 electron. In our tests an imbalance of under 0.2 electron followed the gradient poorly.", "Where the asymmetry is near 1, Vzz's sign and axis say little."]}, "run_times": {"this_property": ["r²SCAN single point with electric field gradients (11 atoms, 224 k-points): 20 s on 4 vCPUs (Intel Xeon).", "r²SCAN single point (11 atoms, 224 k-points): 31 s on 4 vCPUs (Intel Xeon).", "Together these used 3.4 vCPU-minutes."]}}